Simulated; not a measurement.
{"formula": "FeNi6Rh2", "space_group": "C2/m", "property": "magnetic ground state among collinear orders", "method": {"name": "r²SCAN", "program": "dft", "known_error": "On metals of V to Ni other than oxides and halides in our tests, it told rightly whether a magnet has a net moment or is an antiferromagnet in 82 of 96, made strong magnets' net moments 14% too large on average, and gave moments to 13 of 22 that have no magnetic order. Its competing phases and elements may have used any of our builds. Put on one zero, their energies agreed within 0.13 meV per atom in nine of ten, but about one magnetic run in fifty ended in another state."}, "notes": ["The moments are spins alone, and a site's is that within a sphere whose radius is about 0.4 of its atom's shortest bond.", "A label such as Ni1 counts that element's sites, in the structure's order.", "Moments that are too large can reverse the polarisation's sign, as they do in iron.", "r²SCAN puts the magnetic metals Cr, Fe and Co too low in energy beside many of their compounds, so one that has been made can seem unstable, most of all where that element is among its competing phases.", "In our tests r²SCAN made most magnetic metals' net moments too large, a few by over half. A weak moment can be several times too large, and even a large one may not be real."], "caution": "Some of these results are doubtful; see the notes after them.", "values": {"magnetic_order": "ferromagnetic", "kind_of_order_is_decided_in_this_method": true, "net_moment_μB_per_formula_unit": 9.43, "magnetisation_T": 1.06, "site_moments_μB": {"Fe": 3.21, "Ni1": 0.87, "Ni2": 0.88, "Ni3": 0.87, "Rh": 0.79}, "spin_polarisation_at_fermi_level_percent": -66, "list_of_orders": [{"order": "parallel spins", "energy_meV_per_magnetic_atom": 0}, {"order": "spins opposed in none of the Fe–Fe pairs at 3.56 Å and 1/6 at 5.70 Å", "energy_meV_per_magnetic_atom": 24}, {"order": "spins opposed in none of the Fe–Fe pairs at 3.56 Å and 1/3 at 5.70 Å", "energy_meV_per_magnetic_atom": 47}, {"order": "spins opposed in half of the Fe–Fe pairs at 3.56 Å and 1/6 at 5.70 Å", "energy_meV_per_magnetic_atom": 55}, {"order": "spins opposed in all of the Fe–Fe pairs at 3.56 Å and 2/3 at 5.70 Å", "energy_meV_per_magnetic_atom": 61}]}, "structure": {"cell": {"a": 10.847, "b": 3.559, "c": 5.695, "beta": 108.68}, "sites": [["Fe", "2a", 0, 0, 0], ["Ni", "4i", 0.1158, 0, 0.6748], ["Ni", "4i", 0.2239, 0, 0.3303], ["Ni", "4i", 0.33, 0, 0.0016], ["Rh", "4i", 0.4416, 0, 0.6681]], "relaxed_in": "r²SCAN", "starting_structure": "a calculated one from the Alexandria database"}, "ground_state": {"method": "r²SCAN", "program": "dft", "energy_above_hull_meV_per_atom": 21}, "notes_on_the_results": {"notes": ["By their coarse meshes of k-points, the list's energies can be several meV off.", "The polarisation is averaged over about 0.1 eV, and is negative since it favours the minority spin.", "This is the lowest state found from ten collinear starts. The list's distances and energies, per Fe or Ni atom, are from rougher runs with fewer k-points, on the structure relaxed from parallel spins. With the two compared states relaxed and with the full k-points, the best other state of short period (spins opposed in none of the pairs at 3.56 Å and 1/3 at 5.70 Å) lies 46 meV per Fe or Ni atom higher. An order that turns over less often, as with two layers up and two down, or unevenly, as with one spin in four, lies closer to parallel spins, at +24 meV per Fe or Ni atom in the rougher runs, but isn't counted as the best other state. The list leaves out further states, from +78 up.", "By our own fit to the orders' energies, the couplings compete. So a non-collinear order, which this search leaves out, may be lower.", "The ground state leaves out spin–orbit coupling, which is strong on Rh, and can change or remove the moments, and with them the order and any gap."]}}